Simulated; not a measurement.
{"formula": "CsCuF4", "space_group": "I4/mcm", "property": "Seebeck coefficient against doping and temperature", "of": {"carriers": "holes"}, "method": {"name": "Boltzmann equation at a constant relaxation time, on r²SCAN's bands with spin–orbit coupling", "program": "The DFT code and BoltzTraP2 26.3.1", "known_error": "In our only tests with gaps over 1 eV in r²SCAN, on three oxides and TiCoSb, whose gaps reach 2.2 eV, it fell short of all 14 measured coefficients, typically by a third."}, "notes": ["BoltzTraP2 interpolated the bands from 27 k-points that symmetry leaves distinct, and misses further points near the edges by about 2 meV.", "Each mass is that of one parabolic band with as many holes and the same conductivity or Seebeck coefficient.", "The values without an axis are for grains of all orientations side by side.", "While one sign of carrier conducts, the coefficient depends on how the relaxation time changes with energy, and not on its length. The second set of values has scattering in proportion to the density of states, which in doped crystals missed measurements by more, nearly always falling short, and sometimes had the wrong sign.", "Doping only moves the Fermi level in the static crystal's bands, which is crude at 10²¹ per cm³. Phonon drag and polarons are left out, and whether the crystal can be so doped or so heated isn't calculated.", "The remaining notes are on the crystal's structure and ground state.", "A real form can lie above another if it is made at high pressure or temperature. DFT can also misrank two forms, as r²SCAN puts rutile above anatase, and hcp Co above bcc.", "In our tests on oxides and fluorides of Cu or Ag that is beyond divalent, the gap in r²SCAN was typically 45 to 65% narrower than HSE06's, which may itself be too wide."], "caution": "Some of these results are doubtful; see the notes after them.", "structure": {"cell": {"a": 6.203, "c": 12.261}, "sites": [["Cs", "4a", 0, 0, 0.25], ["Cu", "4d", 0, 0.5, 0], ["F", "16l", 0.1415, 0.6415, 0.1005]], "relaxed_in": "r²SCAN", "starting_structure": "a calculated one from the Materials Project"}, "values": {"net_doping_per_cm3": [1e+18, 1e+19, 1e+20, 1e+21], "seebeck_coefficient_microvolt_per_K": {"300 K": [799, 601, 402, 206], "600 K": [866, 668, 470, 272], "900 K": [893, 696, 498, 299]}, "seebeck_coefficient_with_scattering_by_density_of_states_microvolt_per_K": {"300 K": [734, 536, 338, 145], "600 K": [848, 650, 452, 258], "900 K": [903, 708, 510, 314]}, "seebeck_coefficient_by_axis_microvolt_per_K": {"a": {"300 K": [807, 608, 410, 215], "600 K": [872, 674, 476, 278], "900 K": [900, 704, 506, 307]}, "c": {"300 K": [793, 594, 396, 199], "600 K": [861, 662, 464, 266], "900 K": [886, 689, 490, 291]}}, "conductivity_over_relaxation_time_1e18_per_ohm_m_s": {"300 K": [0.00092, 0.0091, 0.09, 0.79], "600 K": [0.00043, 0.0043, 0.043, 0.41], "900 K": [0.00029, 0.0029, 0.029, 0.28]}, "conductivity_over_relaxation_time_by_axis_1e18_per_ohm_m_s": {"a": {"300 K": [0.00063, 0.0063, 0.062, 0.55], "600 K": [0.00031, 0.0031, 0.031, 0.3], "900 K": [0.00022, 0.0022, 0.022, 0.21]}, "c": {"300 K": [0.0015, 0.015, 0.15, 1.3], "600 K": [0.00067, 0.0067, 0.066, 0.62], "900 K": [0.00044, 0.0044, 0.044, 0.42]}}, "fermi_level_below_the_valence_band_top_eV": {"300 K": [-0.2, -0.14, -0.08, -0.02], "600 K": [-0.45, -0.33, -0.21, -0.09], "900 K": [-0.71, -0.54, -0.36, -0.17]}, "conductivity_mass_in_electron_masses": {"300 K": [31, 31, 31, 35], "600 K": [65, 65, 66, 69], "900 K": [96, 96, 96, 100]}, "seebeck_mass_in_electron_masses": {"300 K": [11, 11, 11, 10], "600 K": [9.0, 9.0, 9.0, 8.7], "900 K": [7.4, 7.5, 7.4, 7.3]}, "highest_power_factor_over_relaxation_time_1e10_W_per_m_K2_s": {"300 K": 3.4, "600 K": 3.0, "900 K": 2.5}, "doping_at_that_power_factor_per_cm3": {"300 K": 1e+21, "600 K": 1e+21, "900 K": 1e+21}, "seebeck_coefficient_at_that_power_factor_microvolt_per_K": {"300 K": 206, "600 K": 272, "900 K": 299}, "gap_of_these_bands_eV": 2.05}, "ground_state": {"method": "r²SCAN", "program": "dft", "energy_above_hull_meV_per_atom": 62, "magnetic_order": "none"}, "notes_on_the_results": {"notes": ["The holes are so heavy that they may hop rather than move in bands, which the calculation assumes.", "The bands have a gap of 2.05 eV, against a gap of 2.07 eV without spin–orbit coupling.", "Within 0.3 eV of their top, the valence bands have maxima at the zone-boundary point k = (0.5, 0.5, 0) (2 valleys), at Γ (one valley, 0.01 eV lower), at the zone-boundary point k = (0.5, 0.5, 0) (one valley, 0.07 eV lower), at the zone-boundary point k = (0, 0, 1) (one valley, 0.10 eV lower) and further off at other points. Here k is in the reciprocal axes of the conventional cell. Valleys with a barrier of under 15 meV between them count as one.", "The highest power factor is sought among the dopings of 10¹⁷ to 10²¹ per cm³ that give the coefficient the carriers' own sign, and leave the Fermi level within 0.5 eV of the gap. At 300, 600 and 900 K it is still rising at one of those limits.", "The remaining notes are on the crystal's structure and ground state.", "The crystal lies 62 meV per atom above another structure of this formula, one from our own calculations in space group P4/mmm."]}, "run_times": {"this_property": ["r²SCAN+SOC single point with band energies, 2 runs (12 atoms, 36 k-points): 6 s (bands at 28 k-points) and 19 s (bands at 27 k-points) on 16 vCPUs.", "BoltzTraP2, band interpolation and Boltzmann transport (12 atoms, 18 bands, 27 irreducible k-points): 6 s on 4 vCPUs (Intel Xeon).", "BoltzTraP2, band interpolation and search for valleys (12 atoms, 18 bands, 27 irreducible k-points): 2 s on 4 vCPUs (Intel Xeon).", "Together these used 7.2 vCPU-minutes."]}}